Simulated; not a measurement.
{"step": "CCCCC* → CCC* + C2*", "face": "RhAl(110)", "about": "Part of a survey of atoms and small clusters of C, B, Si and P, some with N or O, which a precursor or co-reactant might leave in the thermal atomic layer deposition of RhAl on itself. The slab was cut from the crystal at rev-vdW-DF2's lattice (a = 2.990 Å), and is 6.4 Å thick, with its lowest 50% of atoms held and Al and Rh outermost. In rev-vdW-DF2 it had the lowest surface energy of 8 endings of 5 low-index faces that aren't polar, each in its smallest cell, at chemical potentials midway between those of the film's equilibria with its two neighbouring solids. In rev-vdW-DF2's tests of this slab with Cl, CO and an adatom, a finer k-mesh than the energies' moved an energy of adsorption by up to 0.04 eV (2.3%), a wider cell (where the site was the same) by 0.009 eV (0.5%), and more held layers by 0.06 eV (3.7%), where the percentages are of those energies' mean size.", "method": "Plane-wave PAW DFT in our DFT code. rev-vdW-DF2 made the structures and vibrations, from starts that learned potentials proposed, and r²SCAN+rVV10, optB88-vdW and RPBE are single points on those structures. optB88-vdW is close kin to rev-vdW-DF2, so their agreement shows little, and RPBE has no dispersion, so it binds large fragments too weakly. A star marks what is adsorbed. Each fragment is alone in its cell on a clean face, where a film that grows is crowded and rough. Energies are electronic, with no zero-point energy unless they say so. The slab is Al32Rh32, with its lowest 32 atoms held, in a cell of 1.01 nm² by 22.5 Å, with a dipole correction. Its k-mesh is 2×2 shifted for structures and 3×3 for energies, which are extrapolated from a Gaussian smearing of 0.2 eV. Each energy had a search for lower electronic states. rev-vdW-DF2's also tested for a magnet, and the other methods have spin only where it found one. Wavenumbers are with the slab held still, so by the reduced mass the stretch of a bond to one of its atoms is too low, by up to about half where that atom is much the lighter. Reactants and products are each at their lowest found, and apart, from runs that aren't among those timed here. Atoms count as bonded within 1.22 times the sum of their covalent radii plus 0.1 Å, and hollows of different stacking aren't told apart.", "search": "The learned potential PET-MAD began 18 scans and 40 guesses with the bonds half made, and refined the lowest, which it also tried at 24 other places. Another learned potential climbed from 32 copies of the lowest tops. DFT tried 2 of the lowest paths, and a lower one may exist. Moves between sites and conformers are taken to be faster than the step. One calculator jumped between all these structures, which is the likely cause of any warning on its trajectory's energy.", "known_errors": ["Against 15 barriers of small molecules on Ru, Rh, Ir and NiAl, derived from measurements (three are those of functionals that match molecular beams, one of them RPBE), the mean absolute error was 0.41 eV (46% of the mean size) in rev-vdW-DF2, 0.50 (55%) in r²SCAN+rVV10, 0.35 (39%) in optB88-vdW and 0.16 (18%) in RPBE. On average rev-vdW-DF2 put the 7 from the gas 0.56 eV (77%) too low, the 5 splittings on the surface 0.29 eV (31%) too low and the 3 recombinations 0.28 eV (22%) too high. In rev-vdW-DF2, 29 differences between them of over 0.2 eV (0.87 on average) were 58% off, and 86% had the right sign. So rev-vdW-DF2 missed our pass mark (0.2 eV and 25%, with differences under 50% off and 85% right in sign). RPBE met it. Trends between faces are barely tested. No measured case had a halogen, a precursor or a large ligand, or was on Mo or a silicide.", "No measured case had B, Si, P, a bare cluster or a C–C scission, and the error in an energy of formation grows with each atom.", "A random 162 steps were searched again on PET-MAD alone, about three times as hard and from another seed. In rev-vdW-DF2 its top was over 0.1 eV lower (about 14% of a typical barrier) in 24, and that much higher in 11. Only 10 of the lower ones were converged saddles that lead to the products, and those were at most 0.5 eV lower.", "As a test of the program alone, VASP made r²SCAN+rVV10 single points on the same structures for 1099 steps of smaller fragments without spin. Its barriers differed from our DFT code's by a mean 0.004 eV (0.6% of their mean size), and by at most 0.03."], "outcome": "The top is a saddle that was converged on DFT's forces, with a negative curvature along its mode. DFT relaxations from its two sides gave the structures before and after it. Those could stop at 0.05 eV/Å, so either may be a shelf and no true minimum.", "top_above_the_reactants_eV": {"rev-vdW-DF2": 1.75, "r²SCAN+rVV10": 1.6, "optB88-vdW": 1.79, "RPBE": 1.9, "range": "0.30 eV, 17% of their mean size (0.19 eV without RPBE)"}, "reaction_energy_eV": {"rev-vdW-DF2": 0.37, "r²SCAN+rVV10": 0.21, "optB88-vdW": 0.4, "RPBE": 0.58, "range": "0.37 eV, 95% of their mean size (0.19 eV without RPBE)", "signs": "agree"}, "rates": {"about": "By transition-state theory, at kT/h over the highest in free energy of the top and the two sides, with no tunnelling, diffusion or count of equivalent paths. Where two fragments meet, a constant is per site, and is to be multiplied by both coverages. The adsorbate's atoms vibrate harmonically on a rigid slab, with imaginary modes and those under 50 cm⁻¹ raised to that, which understates the entropy of what is loosely bound.", "°C": [200, 300, 400], "forward": {"rev-vdW-DF2_zero_point_change_to_the_top_eV": -0.06, "rev-vdW-DF2_prefactor_over_the_top_at_300_°C_per_s": "1.7e+12", "log10_rate_constant_per_s": {"rev-vdW-DF2": [-5.8, -2.6, -0.4], "r²SCAN+rVV10": [-4.2, -1.3, 0.7], "optB88-vdW": [-6.3, -3.0, -0.8], "RPBE": [-7.4, -4.0, -1.6], "range": [3.2, 2.7, 2.3], "range_without_RPBE": [2.1, 1.7, 1.5]}}, "backward": {"rev-vdW-DF2_zero_point_change_to_the_top_eV": -0.05, "rev-vdW-DF2_prefactor_over_the_top_at_300_°C_per_s": "1.7e+13", "log10_rate_constant_per_s": {"rev-vdW-DF2": [-1.0, 1.5, 3.3], "r²SCAN+rVV10": [-1.1, 1.5, 3.3], "optB88-vdW": [-1.1, 1.4, 3.2], "RPBE": [-0.4, 2.0, 3.8], "range": [0.7, 0.6, 0.6], "range_without_RPBE": [0.1, 0.1, 0.1]}}}, "in_rev-vdW-DF2": {"apart": {"CCCCC*": "C to 1 Al and 2 Rh (×2); C to 1 Al", "C2*": "C to 2 Al and 1 Rh (×2)", "CCC*": "C to 1 Al and 2 Rh (×2); C to 1 Rh"}, "along_the_path": {"before": {"eV_against_the_top_on_the_structures_mesh": -1.52, "parting_C3–C4_Å": 1.41, "bonded": "C to 2 Al and 1 Rh; C to 1 Al (×2); C to 1 Al and 1 Rh; C to 1 Al and 2 Rh"}, "top": {"eV_against_the_top_on_the_structures_mesh": 0.0, "parting_C3–C4_Å": 2.25, "bonded": "C to 2 Al and 2 Rh; C to 1 Al and 1 Rh (×2); C to 2 Al and 1 Rh; C to 1 Al and 2 Rh"}, "after": {"eV_against_the_top_on_the_structures_mesh": -0.59, "parting_C3–C4_Å": 3.15, "bonded": "C to 2 Al and 1 Rh (×2); C to 1 Al and 1 Rh; C to 1 Al and 2 Rh (×2)"}}, "at_the_top": {"bonds_to_the_slab_Å": {"C1–Al(s)": [1.95, 2.18], "C1–Rh(s)": [2.37, 2.48], "C2–Al(s)": [2.07], "C2–Rh(s)": [2.3], "C3–Rh(s)": [2.02], "C3–Al(s)": [2.19], "C4–Al(s)": [2.21, 2.35], "C4–Rh(s)": [2.23], "C5–Rh(s)": [2.05, 2.3], "C5–Al(s)": [2.1]}, "own_bonds_Å": {"C1–C2": 1.35, "C2–C3": 1.35, "C4–C5": 1.31}, "bader_charge_e": -2.89, "bader_charges_e": {"C1": -0.91, "C2": -0.48, "C3": -0.29, "C4": -0.59, "C5": -0.63}, "work_function_eV": {"clean": 5.05, "with_it": 5.3}, "d_band_centre_of_the_bonded_atoms_when_clean_eV": -1.61, "largest_move_of_a_slab_atom_Å": 0.36, "wavenumbers_cm-1": "278i 185 243 289 318 324 355 379 419 435 462 565 1141 1510 1545", "structure_Å": "C1 0.00 0.00 1.09; C2 -0.02 -1.29 1.50; C3 -0.48 -2.55 1.46; C4 -2.71 -2.26 1.44; C5 -3.84 -2.90 1.28; Al(s) 0.91 1.40 0.08; Al(s) -1.27 -1.27 -0.14; Rh(s) -1.76 1.21 -0.16; Rh(s) 1.60 -1.25 -0.13; Rh(s) 0.03 -3.73 -0.09; Al(s) -2.56 -3.85 -0.08; Rh(s) -3.74 -1.12 -0.18; Rh(s) -5.25 -3.54 -0.06"}}, "run_times": ["a search for a fragment's poses with the learned potential PET-MAD (69 atoms): 299 s on 16 vCPUs (AMD EPYC).", "a search for a step's saddles with the learned potential PET-MAD (69 atoms): 272 s on 16 vCPUs (AMD EPYC).", "rev-vdW-DF2 search for a saddle and its ends in our DFT code, with the learned potential PET-MAD choosing the steps (69 atoms): 548 s on 16 vCPUs (AMD EPYC).", "rev-vdW-DF2 relaxation of a slab in our DFT code (64 atoms): 21 s on 16 vCPUs (AMD EPYC).", "rev-vdW-DF2 single point on a slab in our DFT code, with a search for lower electronic states, 3 runs (64 to 69 atoms): 12 to 254 s each on 16 vCPUs (AMD EPYC, Intel Xeon).", "r²SCAN+rVV10 single point on a slab in our DFT code, with a search for lower electronic states, 2 runs (64 to 69 atoms): 55 to 86 s each on 16 vCPUs (AMD EPYC).", "optB88-vdW single point on a slab in our DFT code, with a search for lower electronic states, 2 runs (64 to 69 atoms): 19 to 81 s each on 16 vCPUs (AMD EPYC, Intel Xeon).", "RPBE single point on a slab in our DFT code, with a search for lower electronic states, 2 runs (64 to 69 atoms): 16 to 21 s each on 16 vCPUs (AMD EPYC).", "searches for saddles and their ends with a learned potential, and not DFT (69 atoms): 9 s on one shared H100.", "rev-vdW-DF2 force constants of an adsorbate by finite differences in our DFT code (69 atoms): 296 s on 16 vCPUs (AMD EPYC)."]}